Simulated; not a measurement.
{"series": "Loss of NH2 from Zr(NH2)ₙCp₄₋ₙ as a radical, in the gas", "what_changes": "the number of NH2 ligands, n", "about": "These values are gathered from the members' own records, and the series may have further members that aren't given here. A pair of members is compared in the methods that have both. The methods disagree on it if two put it in opposite orders, each by more than any stated margin, and it's otherwise too close to tell if one is within that margin. Signs are counted likewise. A percentage is null where the mean size is within the margin. Agreement between methods doesn't show that they're right.", "quantities": [{"quantity": "the reaction's enthalpy at 298 K, in kJ/mol", "methods_and_checks": ["Single points, in Gaussian bases, on PBE0-D3(BJ) structures, with shared vibrational and spin–orbit terms. CCSD(T) is in a triple-zeta basis, with MP2's correction to quadruple zeta. A member may never have been made. The check that follows covers only the members that are marked as within it. On 30 measured transition metals' bond enthalpies (nearly all to F, Cl or methyl, and none of them to Zr or Hf), ωB97M-V is off by a mean of 18 kJ/mol (4.8%), and passes the marks that were set beforehand."], "members": [{"member": "ZrCp2(NH2)2", "ωB97M-V": 336.2, "PBE0-D3(BJ)": 321.7, "r²SCAN-D4": 319.9, "ωB97M(2)": 339.9, "CCSD(T)": 334.6}, {"member": "ZrCp(NH2)3", "ωB97M-V": 395.4, "PBE0-D3(BJ)": 382.2, "r²SCAN-D4": 379.1, "ωB97M(2)": 398.7, "CCSD(T)": 393.9}, {"member": "Zr(NH2)4", "ωB97M-V": 416.2, "PBE0-D3(BJ)": 398.9, "r²SCAN-D4": 391.5, "ωB97M(2)": 414.9, "CCSD(T)": 411.1}], "agreement": {"margin": 4.0, "all methods": {"on_each_member's_sign": {"agree": 3, "disagree": 0}, "on_each_pair's_order": {"agree": 3, "disagree": 0}}, "PBE0-D3(BJ) against ωB97M-V": {"on_each_member's_sign": {"agree": 3, "disagree": 0}, "on_each_pair's_order": {"agree": 3, "disagree": 0}, "mean_difference": -15.0, "mean_absolute_difference_as_percent_of_the_mean_size": 3.9, "mean_absolute_difference_in_changes_between_members_as_percent_of_their_mean_size": 5.1}, "r²SCAN-D4 against ωB97M-V": {"on_each_member's_sign": {"agree": 3, "disagree": 0}, "on_each_pair's_order": {"agree": 3, "disagree": 0}, "mean_difference": -19.1, "mean_absolute_difference_as_percent_of_the_mean_size": 5.0, "mean_absolute_difference_in_changes_between_members_as_percent_of_their_mean_size": 10.5}, "ωB97M(2) against ωB97M-V": {"on_each_member's_sign": {"agree": 3, "disagree": 0}, "on_each_pair's_order": {"agree": 3, "disagree": 0}, "mean_difference": 1.9, "mean_absolute_difference_as_percent_of_the_mean_size": 0.7, "mean_absolute_difference_in_changes_between_members_as_percent_of_their_mean_size": 6.2}, "CCSD(T) against ωB97M-V": {"on_each_member's_sign": {"agree": 3, "disagree": 0}, "on_each_pair's_order": {"agree": 3, "disagree": 0}, "mean_difference": -2.73, "mean_absolute_difference_as_percent_of_the_mean_size": 0.7, "mean_absolute_difference_in_changes_between_members_as_percent_of_their_mean_size": 4.5}}}, {"quantity": "the length of the bond that breaks, in Å", "methods_and_checks": ["Relaxed in PBE0-D3(BJ), in the DFT code. On 33 measured gas-phase bond lengths, PBE0-D3(BJ) is off by a mean of 0.009 Å (0.5%), and passes the marks that were set beforehand."], "members": [{"member": "ZrCp2(NH2)2", "PBE0-D3(BJ)": 2.08}, {"member": "ZrCp(NH2)3", "PBE0-D3(BJ)": 2.055}, {"member": "Zr(NH2)4", "PBE0-D3(BJ)": 2.047}]}]}